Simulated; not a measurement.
{"formula": "Na3NbF7", "space_group": "Cm", "property": "Bader charges", "method": {"name": "r²SCAN, with Bader's analysis of the density", "program": "our DFT code", "known_error": "In our tests on over 100 crystals, our DFT code's and VASP's mean charges of an element differed by 0.01 e in the median, and by about 0.3 e at most, in perchlorates, where our DFT code's match a calculation with all the electrons."}, "notes": ["A Bader charge is not an oxidation state: in a salt it's usually smaller, and in an alloy it also counts how the atoms share the space.", "Our own script averages the atoms' charges, and gives any maximum of the density on a bond between two like atoms of a non-metal or metalloid to those atoms.", "The remaining notes are on the crystal's structure and ground state.", "r²SCAN can choose the wrong magnetic order, or give one to a crystal that really has none."], "caution": "The crystal's structure or ground state is in some doubt; see the notes after the results.", "structure": {"cell": {"a": 7.455, "b": 7.845, "c": 6.102, "beta": 123.83}, "sites": [["Na", "2a", 0, 0, 0], ["Na", "4b", 0.0279, 0.2716, 0.5732], ["Nb", "2a", 0.4773, 0, 0.0371], ["F", "2a", 0.1526, 0, 0.7628], ["F", "2a", 0.3591, 0, 0.2778], ["F", "2a", 0.6572, 0, 0.8826], ["F", "4b", 0.1811, 0.3382, 0.3244], ["F", "4b", 0.3982, 0.2322, 0.8457]], "relaxed_in": "r²SCAN", "starting_structure": "a calculated one from the Alexandria database"}, "values": {"mean_charges_e": {"Na": 0.91, "Nb": 2.71, "F": -0.78}, "mean_basin_volumes_Å3": {"Na": 8.4, "Nb": 10.3, "F": 15.5}}, "ground_state": {"method": "r²SCAN", "program": "our DFT code", "energy_above_hull_meV_per_atom": 8, "magnetic_order": "ferromagnetic", "kind_of_order_is_decided_in_this_method": false}, "notes_on_the_results": {"notes": ["The basins leave out 3% of the cell, where the density is under 0.001 electrons per bohr³.", "The remaining notes are on the crystal's structure and ground state.", "The magnetic order is undecided, since the lowest states are too close to rank with confidence.", "The gap depends on the order: in r²SCAN and on the same k-points, another state, with opposed spins and no net moment, has a gap that is 0.05 eV wider.", "Without a U, the gap in r²SCAN of a compound with moments on an open d shell can be several times too narrow."]}, "run_times": {"this_property": ["Our DFT code, r²SCAN single point with Bader charges (11 atoms, 288 k-points, spin-polarised): 36 s on 16 vCPUs (Intel Xeon)."]}}